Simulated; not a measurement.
{"formula": "Ca2YPt4Ga3", "space_group": "P-4m2", "property": "Bader charges", "method": {"name": "r²SCAN, with Bader's analysis of the density", "program": "our DFT code", "known_error": "In our tests on over 100 crystals, our DFT code's and VASP's mean charges of an element differed by 0.01 e in the median, and by about 0.3 e at most, in perchlorates, where our DFT code's match a calculation with all the electrons."}, "notes": ["Sites are numbered by element in the order of the structure's list, and are given only where an element's atoms differ by 0.05 e or more.", "A Bader charge is not an oxidation state: in a salt it's usually smaller, and in an alloy it also counts how the atoms share the space.", "Our own script averages the atoms' charges, and gives any maximum of the density on a bond between two like atoms of a non-metal or metalloid to those atoms.", "Electrons between the atoms, as in an electride, count as an atom's unless the density has a maximum there.", "The values leave out spin–orbit coupling."], "structure": {"cell": {"a": 4.212, "c": 11.329}, "sites": [["Ca", "2g", 0, 0.5, 0.2722], ["Y", "1a", 0, 0, 0], ["Pt", "1c", 0.5, 0.5, 0.5], ["Pt", "1d", 0, 0, 0.5], ["Pt", "2g", 0, 0.5, 0.8427], ["Ga", "1b", 0.5, 0.5, 0], ["Ga", "2g", 0, 0.5, 0.6244]], "relaxed_in": "r²SCAN", "starting_structure": "a calculated one from the Alexandria database"}, "values": {"mean_charges_e": {"Ca": 1.45, "Y": 1.64, "Pt": -1.34, "Ga": 0.27}, "charges_of_unlike_sites_e": {"Pt1": -0.94, "Pt2": -0.97, "Pt3": -1.73, "Ga1": -0.05, "Ga2": 0.43}, "mean_basin_volumes_Å3": {"Ca": 14.0, "Y": 14.9, "Pt": 27.3, "Ga": 16.3}}, "ground_state": {"method": "r²SCAN", "program": "our DFT code", "energy_above_hull_meV_per_atom": 91, "magnetic_order": "none"}, "run_times": {"this_property": ["Our DFT code, r²SCAN single point with Bader charges (10 atoms, 432 k-points): 58 s on 4 vCPUs (Intel Xeon)."]}}